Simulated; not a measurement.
{"fragment": "Al(CH3)", "formula": "AlCH3", "face": "Ru(10-11)", "about": "Part of a network of reactions for the thermal atomic layer deposition of Ru on itself. The slab was cut from the crystal at rev-vdW-DF2's lattice (a = 2.711, c = 4.276 Å), and is 6.5 Å thick, with its lowest 50% of atoms held. In rev-vdW-DF2 its surface energy is 10% above that of the lowest face that was tried, (0001). In rev-vdW-DF2's tests of this slab with Cl, CO and an adatom, a finer k-mesh than the energies' moved an energy of adsorption by up to 0.02 eV (1.0%), a wider cell (where the site was the same) by 0.008 eV (0.4%), and more held layers by 0.09 eV (4.8%), where the percentages are of those energies' mean size.", "method": "Plane-wave PAW DFT. rev-vdW-DF2 made the structures and vibrations, from starts that learned potentials proposed, and r²SCAN+rVV10, optB88-vdW and RPBE are single points on those structures. optB88-vdW is close kin to rev-vdW-DF2, so their agreement shows little, and RPBE has no dispersion, so it binds large fragments too weakly. A star marks what is adsorbed. Each fragment is alone in its cell on a clean face, where a film that grows is crowded and rough. Energies are electronic, with no zero-point energy unless they say so. The slab is Ru56, with its lowest 28 atoms held, in a cell of 0.93 nm² by 25 Å, with a dipole correction. Its k-mesh is 2×2 shifted for structures and 3×3 for energies, which are extrapolated from a Gaussian smearing of 0.2 eV. Each energy had a search for lower electronic states. rev-vdW-DF2's also tested for a magnet, and the other methods have spin only where it found one. Free molecules and solids were relaxed in rev-vdW-DF2 too, in cells and meshes of their own, and each method has one cutoff for them and the slab. Atoms count as bonded within 1.22 times the sum of their covalent radii plus 0.1 Å, and hollows of different stacking aren't told apart. Wavenumbers are with the slab held still, so by the reduced mass the stretch of a bond to one of its atoms is too low, by up to about half where that atom is much the lighter.", "search": "The learned potential PET-MAD relaxed 40 starts, which were made by docking it at random sites. It then tried 16 changes to the lowest. Another learned potential relaxed 96 more starts. DFT relaxed 2 of the proposed structures.", "known_errors": ["Against 9 binding energies of H, O and small molecules on Ru, Rh and Ir, derived from measurements, the mean absolute error was 0.33 eV (29% of the mean size) in rev-vdW-DF2, 0.49 (43%) in r²SCAN+rVV10, 0.33 (29%) in optB88-vdW and 0.29 (25%) in RPBE. In rev-vdW-DF2, all of them were too strong. RPBE's error is mostly that of NH₃ and two alkanes, which it binds too weakly or not at all. In rev-vdW-DF2, 7 differences between them of over 0.2 eV (0.61 on average) were 25% off, and 100% had the right sign. So rev-vdW-DF2 missed our pass mark (0.2 eV and 25%, with differences under 50% off and 85% right in sign). Trends between faces are barely tested. No measured case had a halogen, a precursor or a large ligand, or was on Mo or a compound.", "In all 26 whole reactions that were checked against tabulated enthalpies (of metal halides, carbonyls and RuO₄), all four methods put the way from the gaseous precursor to the film too far uphill, by a mean 1.6 to 1.9 eV a molecule (47% to 57% of the mean size). Their spread doesn't show this error, and how it's shared among the steps is unknown.", "A random 75 early fragments were searched again, about three times as hard and from another seed. In rev-vdW-DF2 that found a state over 0.1 eV lower (3% of a mean formation energy) in 6 of them, by at most 0.8 eV. The larger ones among them had had about 50 to 65 starts on PET-MAD, where later ones have 112."], "first_starts_that_became_something_else_on_PET-MAD": {"Al* + CH3*": 1}, "formation_energy_eV": {"reaction": "Al(solid) + CH4(g) → Al(CH3)* + 0.5 H2(g)", "rev-vdW-DF2": -1.5, "r²SCAN+rVV10": -1.59, "optB88-vdW": -1.58, "RPBE": -1.08, "range": "0.51 eV, 35% of their mean size (0.09 eV without RPBE)", "signs": "agree"}, "in_rev-vdW-DF2": {"bonded": "Al to 4 Ru", "bonds_to_the_slab_Å": {"Al1–Ru(s)": [2.58, 2.58, 2.64, 2.65]}, "own_bonds_Å": {"Al1–C2": 1.96, "C2–H3": 1.1, "C2–H4": 1.1, "C2–H5": 1.1}, "bader_charge_e": 1.13, "bader_charges_e": {"Al1": 1.81, "C2": -0.72, "H3": 0.01, "H4": 0.01, "H5": 0.01}, "work_function_eV": {"clean": 5.2, "with_it": 5.07}, "d_band_centre_of_the_bonded_atoms_when_clean_eV": -1.38, "largest_move_of_a_slab_atom_Å": 0.06, "wavenumbers_cm-1": "40 76 82 168 177 224 617 620 625 1149 1391 1392 2934 3018 3019", "poses_and_their_eV_above_it_on_the_structures_mesh": [["Al to 4 Ru", 0.0], ["Al to 3 Ru", 0.5]], "structure_Å": "Al1 0.00 0.00 1.62; C2 0.05 -0.02 3.58; H3 1.09 0.07 3.94; H4 -0.38 -0.95 3.97; H5 -0.53 0.83 4.00; Ru(s) 1.11 -1.36 -0.27; Ru(s) 1.11 1.37 -0.27; Ru(s) -1.60 1.39 0.03; Ru(s) -1.59 -1.39 0.03"}, "run_times": ["a search for a fragment's poses with the learned potential PET-MAD (61 atoms): 170 s on 16 vCPUs (AMD EPYC).", "relaxations with a learned potential, and not DFT (61 atoms): 6 s on one shared H100.", "rev-vdW-DF2 relaxation of a slab, 3 runs (56 to 61 atoms): 27 to 113 s each on 16 vCPUs (AMD EPYC).", "rev-vdW-DF2 single point on a slab, with a search for lower electronic states, 3 runs (56 to 61 atoms): 19 to 386 s each on 16 vCPUs (AMD EPYC).", "r²SCAN+rVV10 single point on a slab, with a search for lower electronic states, 2 runs (56 to 61 atoms): 107 to 274 s each on 16 vCPUs (AMD EPYC, Intel Xeon).", "optB88-vdW single point on a slab, with a search for lower electronic states, 2 runs (56 to 61 atoms): 47 to 68 s each on 16 vCPUs (AMD EPYC, Intel Xeon).", "RPBE single point on a slab, with a search for lower electronic states, 2 runs (56 to 61 atoms): 29 to 38 s each on 16 vCPUs (AMD EPYC).", "rev-vdW-DF2 force constants of an adsorbate by finite differences in the DFT code (61 atoms): 614 s on 16 vCPUs (AMD EPYC)."]}